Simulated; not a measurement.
{"formula": "Na2MgSi5O12", "space_group": "P2/c", "property": "point defect", "of": {"defect": "O vacancy", "site": ["O", "4g", 0.3168, 0.0151, 0.6243]}, "method": {"name": "r²SCAN supercell at one k-point, searched from several starting structures in PBEsol, corrected for its size, and set against HSE06's band edges", "program": "VASP 6.6.1, with our DFT code for the band edges and the permittivity, and pydefect 0.10.1 for the correction", "known_error": "Seven anion vacancies' levels were 0.6 eV from measured ones on average; formation energies were 0.5 eV off for Schottky and Frenkel pairs, nearly all in halides, and a like calculation of neutral oxygen vacancies was 0.8 eV off."}, "notes": ["The remaining notes are on the crystal's structure and ground state.", "The gap in r²SCAN is typically 20 to 30% too narrow, by our tests."], "values": {"host_band_gap_eV": 7.0, "stable_charges": [2, 0, -1, -2], "transition_levels": [{"charges": "+2/0", "above_valence_band_eV": 3.75, "below_conduction_band_eV": 3.26}, {"charges": "0/-1", "above_valence_band_eV": 6.17, "below_conduction_band_eV": 0.83}, {"charges": "-1/-2", "above_valence_band_eV": 6.61, "below_conduction_band_eV": 0.39}], "formation_energy_with_fermi_level_at_valence_band_top_eV": {"+2": -5.73, "+1": -1.3, "0": 1.76, "-1": 7.93, "-2": 14.54}, "formation_energy_with_fermi_level_in_mid_gap_eV": 1.27, "growth_for_these_energies": {"favours_the_defect": "most", "chemical_potentials_from_elements_at_0_K_eV": {"O": -4.53}, "in_equilibrium_with": ["the phases into which the crystal would decompose, in its place", "elemental Si", "solid SiO₂ from the Materials Project"]}, "opposite_growth": {"chemical_potentials_from_elements_at_0_K_eV": {"O": -1.1}, "in_equilibrium_with": ["the phases into which the crystal would decompose, in its place", "O₂ gas at 1000 K and 1 bar"], "adds_to_formation_energy_eV": 3.43}, "unpaired_electrons": {"+2": 0, "0": 0, "-1": 1, "-2": 0}, "capture_of_a_carrier": {"charge_before": -1, "captures": "hole", "zero_phonon_line_eV": 6.17, "relaxation_energy_eV": 1.45, "mean_phonon_energy_meV": 76, "huang_rhys_factor": 18.9, "classical_barrier_to_nonradiative_capture_eV": 3.86, "emission_peak_if_radiative_eV": 4.73, "emission_width_at_300_K_eV": 0.82}}, "structure": {"cell": {"a": 5.272, "b": 8.629, "c": 9.236, "beta": 104.62}, "sites": [["Na", "2e", 0, 0.052, 0.25], ["Na", "2f", 0.5, 0.4571, 0.25], ["Mg", "2e", 0, 0.6553, 0.25], ["Si", "2f", 0.5, 0.8469, 0.25], ["Si", "4g", 0.1989, 0.3351, 0.4628], ["Si", "4g", 0.3182, 0.1515, 0.0448], ["O", "4g", 0.0854, 0.2472, 0.0924], ["O", "4g", 0.1929, 0.4942, 0.9018], ["O", "4g", 0.2606, 0.1558, 0.8621], ["O", "4g", 0.3004, 0.307, 0.6439], ["O", "4g", 0.3168, 0.0151, 0.6243], ["O", "4g", 0.3994, 0.2336, 0.3872]], "relaxed_in": "r²SCAN", "starting_structure": "a measured one from the Crystallography Open Database"}, "ground_state": {"method": "r²SCAN", "program": "our DFT code", "energy_above_hull_meV_per_atom": 13, "magnetic_order": "none"}, "notes_on_the_results": {"notes": ["Charges from +2 to −2 were calculated, in a supercell of 120 atoms whose images lie 10.1 Å apart. There, at one mean-value k-point, away from Γ, VASP relaxed 16 defect structures with PBEsol, and then, with r²SCAN, the best at each charge that the defect held. A relaxation stops, often at its first step in the second functional, once it is predicted to gain under 4 meV more in the first or 8 meV in the second, and that gain is counted. One that runs out of steps may have up to 50 meV left. The size correction (after Kumagai and Oba) uses a static permittivity of 6.5 to 7.7 by axis. Of three sites it is on the one that is lowest at a charge of +2, by 0.33 and 1.86 eV in PBEsol. Its other charges were started only there, and on another site its levels may differ. Of the six sites that O has, only three were calculated.", "Aligned by the mean electrostatic potential, HSE06's valence-band top lies 0.86 eV below r²SCAN's, and its conduction-band bottom 0.22 eV above r²SCAN's, whose gap is 5.92 eV with the supercell's settings. Unless it is said below, a deep level stays put while those edges move, so its depth changes by that edge's shift.", "The level (+2/0) takes more than one electron at once (negative U), and there the charge +1 lies 0.68 eV higher.", "At a charge of +2, one Si atom nearby moves 1.2 Å away from the site, and then has 4 O at 1.60 to 1.70 Å. At a charge of 0, its 2 nearest Si (at first 1.61 to 1.77 Å away) move by up to 0.2 Å inwards. At a charge of −1, with one unpaired electron and 43% of the atoms' spin on one Si, its 2 nearest Si (at first 1.61 to 1.77 Å away) move by up to 0.2 Å inwards. At a charge of −2, its 2 nearest Si (at first 1.61 to 1.77 Å away) move by 0.1 to 0.3 Å inwards.", "These energies put the crystal 13 meV per atom above its competing phases of other formulas, which is within the functional's error, so it is taken as level with them, which narrows the chemical potentials' range or fixes them.", "At a charge of −1 the defect can capture a hole from the valence-band top, which frees 6.17 eV. The atoms then move, by 2.6 amu^½ Å in mass-weighted distance, and give 1.45 eV to phonons, so the emission peaks at 4.73 eV. Of that relaxation, 0.41 eV is the correction for the cell's size, mostly for the ions' polarisation beyond it. The motion and its forces are only those within the cell. By the forces that set off that motion, the phonons' mean energy is 76 meV, and so the Huang–Rhys factor is 19. That makes the band 0.78 eV wide at half its height in the cold, and 0.82 eV at 300 K. The two states' parabolas cross 3.9 eV up, which is the classical barrier to capture without light. Any error in HSE06's gap passes into these energies. Stiff modes rule the phonons' mean energy, so the Huang–Rhys factor is a lower bound. The hole is taken from its band's edge, though by this method it first traps itself in this crystal, by 1.27 eV, which would lower the zero-phonon line by as much. In our tests in GaN, this method's emission peaks were 0.15 to 0.9 eV too low.", "O₂ is taken as no richer than at 1000 K and 1 bar, and all else is at 0 K. With the Fermi level less than 2.87 eV above the valence-band top its energy is below zero, so it would form until it had pushed the Fermi level back.", "By this method, the last electron at a charge of −2 is bound hardly more deeply, if at all, than one that traps itself in the perfect crystal, which gains perhaps 0.61 eV with its self-interaction avoided. So it may belong or pass to the host, and that charge may not be stable. Only the nearest neighbours are listed, so longer bonds may be left out. HSE06 often makes so wide a gap too narrow, by a few tenths of an eV or, in the widest, by over 2 eV, so levels may lie further from one edge or both than is given, and one just inside the true gap may be missed. The edges' error also passes into the formation energies of charged states, and of those with a shallow or localised carrier."]}, "run_times": {"this_property": ["Our DFT code, r²SCAN single point (40 atoms, 24 k-points): 16 s on 4 vCPUs (AMD EPYC).", "Our DFT code, HSE06 single point with band energies (40 atoms, 16 k-points, bands at 1 k-point): 2.4 min on 16 vCPUs (Intel Xeon).", "Our DFT code, r²SCAN single point with band energies (40 atoms, 54 k-points, bands at 4 k-points): 10 s on 16 vCPUs (Intel Xeon).", "Our DFT code, r²SCAN DFPT Γ-point phonons, permittivity and Born charges with their ground state (40 atoms, 24 k-points, further k-points of its own for the field's response): 1.7 min on 16 vCPUs (AMD EPYC).", "pydefect, finite-size charge corrections, 17 runs: 2 to 4 s each on 4 vCPUs, summing to 44 s.", "Its runs, timed or not, include those on the perfect crystal, and any on an element, but not those behind its hull of competing phases."]}}